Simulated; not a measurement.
{"formula": "AlGe", "space_group": "Imm2", "property": "orbital make-up of the electronic states", "method": {"name": "r²SCAN, with Löwdin's projections of the states", "program": "our DFT code", "known_error": "In our tests on 61 crystals, our DFT code and VASP agreed within 0.05 eV on a centre and 1 point on a share nine times in ten, but another choice of orbitals often changes a share by 10 to 60% of itself, and typically moves a centre by 0.1 eV, or by 0.3 for an early metal's d and 0.7 for a metal's p."}, "notes": ["Our DFT code projects the states on free atoms' orbitals, made orthogonal by Löwdin's method, and our own script averages over energy, so counts and shares are approximate.", "A shell's centre is the mean energy of the middle 80% of its filled states, over all its element's atoms, and its marks are the means around their 10% and 90% points. Its count includes its share of the bonds, so a formally empty shell has one too.", "Energies are from the Fermi level, and states are counted down to −17 eV. A shell may have gaps between its marks, so its centre is a mean and needn't be a level. Weight in a distant band can pull a mark far out, and the centre too.", "Densities of states are of both spins, and are converged to about 5%, except beside narrow peaks and in dips. Those at the Fermi level are averaged over about 0.1 eV, so beside a steep edge they take in its tail.", "The rest of the states lies in shells that aren't named, such as most elements' outer s, or in no orbital, as between the atoms."], "values": {"filled_shells": {"Al 3p": {"electrons_per_atom": 1.8, "centre_eV": -4.15, "lower_mark_eV": -9.8, "upper_mark_eV": -1.0}, "Ge 4s": {"electrons_per_atom": 1.3, "centre_eV": -8.52, "lower_mark_eV": -10.6, "upper_mark_eV": -3.7}, "Ge 4p": {"electrons_per_atom": 2.9, "centre_eV": -2.84, "lower_mark_eV": -6.4, "upper_mark_eV": -0.8}}, "states_at_the_fermi_level_per_eV_per_atom": 0.19, "mean_states_per_eV_per_atom_in_ranges_from_the_fermi_level": {"−1.5 to 0 eV": 0.39, "−0.3 to 0 eV": 0.21, "0 to 0.3 eV": 0.16, "0 to 1.5 eV": 0.16}, "shares_at_the_fermi_level_percent": {"Ge 4p": 66, "Al 3p": 25, "Ge 4s": 4, "the rest": 5}, "states_at_the_fermi_level_per_eV_per_atom_of_its_element": {"Al 3p": 0.096, "Ge 4s": 0.017, "Ge 4p": 0.25}}, "structure": {"cell": {"a": 3.026, "b": 4.273, "c": 6.696}, "sites": [["Al", "2a", 0, 0, 0], ["Ge", "2b", 0, 0.5, 0.1896]], "relaxed_in": "r²SCAN", "starting_structure": "a calculated one from the Alexandria database"}, "ground_state": {"method": "r²SCAN", "program": "our DFT code", "energy_above_hull_meV_per_atom": 70, "magnetic_order": "none"}, "notes_on_the_results": {"notes": ["Within 1.5 eV of the Fermi level the density of states, per eV and atom and averaged over about 0.1 eV, is highest (0.65) at the lower end of that range. Within 1.5 eV of the Fermi level it is lowest (0.095) at +0.45 eV."]}, "run_times": {"this_property": ["Our DFT code, r²SCAN single point with density of states (2 atoms, 14×14×14 k-mesh, 26×26×26 k-mesh for the density of states): 14 s on 16 vCPUs (AMD EPYC)."]}}